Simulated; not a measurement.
{"formula": "ZrCu4Ga", "space_group": "F-43m", "property": "orbital make-up of the electronic states", "method": {"name": "r²SCAN, with Löwdin's projections of the states", "program": "our DFT code", "known_error": "In our tests on 61 crystals, our DFT code and VASP agreed within 0.05 eV on a centre and 1 point on a share nine times in ten, but another choice of orbitals often changes a share by 10 to 60% of itself, and typically moves a centre by 0.1 eV, or by 0.3 for an early metal's d and 0.7 for a metal's p."}, "notes": ["Our DFT code projects the states on free atoms' orbitals, made orthogonal by Löwdin's method, and our own script averages over energy, so counts and shares are approximate.", "A shell's centre is the mean energy of the middle 80% of its filled states, over all its element's atoms, and its marks are the means around their 10% and 90% points. Its count includes its share of the bonds, so a formally empty shell has one too.", "Energies are from the Fermi level, and states are counted down to −12 eV, or −17 for Zr 4d, Ga 4s and Ga 4p. A shell may have gaps between its marks, so its centre is a mean and needn't be a level. Weight in a distant band can pull a mark far out, and the centre too.", "Densities of states are of both spins, and are converged to about 5%, except beside narrow peaks and in dips. Those at the Fermi level are averaged over about 0.1 eV, so beside a steep edge they take in its tail.", "The rest of the states lies in shells that aren't named, such as most elements' outer s, or in no orbital, as between the atoms. Most metals' empty p shells aren't projected on, so their neighbours' counts and shares take in part of that weight."], "structure": {"cell": {"a": 6.908}, "sites": [["Zr", "4a", 0, 0, 0], ["Cu", "16e", 0.625, 0.625, 0.625], ["Ga", "4c", 0.25, 0.25, 0.25]], "relaxed_in": "r²SCAN", "starting_structure": "a calculated one from the Alexandria database"}, "values": {"filled_shells": {"Zr 4d": {"electrons_per_atom": 3.2, "centre_eV": -3.18, "lower_mark_eV": -6.5, "upper_mark_eV": -0.4}, "Cu 3d": {"electrons_per_atom": 9.7, "centre_eV": -3.94, "lower_mark_eV": -5.2, "upper_mark_eV": -2.7}, "Ga 4s": {"electrons_per_atom": 1.2, "centre_eV": -7.51, "lower_mark_eV": -9.5, "upper_mark_eV": -2.9}, "Ga 4p": {"electrons_per_atom": 2.8, "centre_eV": -3.75, "lower_mark_eV": -6.9, "upper_mark_eV": -1.2}}, "states_at_the_fermi_level_per_eV_per_atom": 0.56, "mean_states_per_eV_per_atom_in_ranges_from_the_fermi_level": {"−1.5 to 0 eV": 0.33, "−0.3 to 0 eV": 0.35, "0 to 0.3 eV": 0.91, "0 to 1.5 eV": 0.79}, "shares_at_the_fermi_level_percent": {"Zr 4d": 51, "Cu 3d": 16, "Ga 4p": 4, "Ga 4s": 2, "the rest": 26}, "states_at_the_fermi_level_per_eV_per_atom_of_its_element": {"Zr 4d": 1.71, "Cu 3d": 0.14, "Ga 4s": 0.067, "Ga 4p": 0.15}}, "ground_state": {"method": "r²SCAN", "program": "our DFT code", "energy_above_hull_meV_per_atom": 112, "magnetic_order": "none"}, "notes_on_the_results": {"notes": ["Within 1.5 eV of the Fermi level the density of states, per eV and atom and averaged over about 0.1 eV, is highest (0.97) at +0.20 eV. It stays above half of that from −0.08 to +1.48 eV. Within 1.5 eV of the Fermi level it is lowest (0.047) at −0.80 eV."]}, "run_times": {"this_property": ["Our DFT code, r²SCAN single point with density of states (6 atoms, 9×9×9 k-mesh, 17×17×17 k-mesh for the density of states): 45 s on 4 vCPUs (Intel Xeon)."]}}